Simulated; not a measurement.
{"formula": "Mg2Al4Si5O18", "space_group": "Cccm", "property": "electric field gradients and quadrupole couplings", "method": {"name": "r²SCAN", "program": "dft", "known_error": "In our tests on 74 crystals, 83 quadrupole couplings of various elements lay typically 10% from the measured ones, and within 25% four times in five, though small ones can be far off."}, "notes": ["The gradients are for atoms at rest. Vzz is the tensor's principal value of largest size. A coupling is the size of eQVzz/h, for the isotope's tabulated quadrupole moment Q (Stone, IAEA, INDC(NDS)-0833, 2021). A site's number counts its element's sites in the structure's order.", "The remaining notes are on the crystal's structure and ground state.", "The gap in r²SCAN is typically 20 to 30% too narrow, by our tests."], "caution": "Some of these results are doubtful; see the notes after them.", "values": {"sites": {"Mg": {"Vzz_1e21_V_per_m2": 1.07, "asymmetry": 0.36, "isotope": "25Mg", "quadrupole_coupling_size_MHz": 5.14, "highest_NQR_line_MHz": 1.5}, "Al1": {"Vzz_1e21_V_per_m2": 2.67, "asymmetry": 0.33, "Vzz_axis": "at 63° to its shortest bond (to O)", "isotope": "27Al", "quadrupole_coupling_size_MHz": 9.47, "highest_NQR_line_MHz": 2.78}, "Al2": {"Vzz_1e21_V_per_m2": -1.47, "asymmetry": 0.32, "Vzz_axis": "at 40° to its shortest bond (to O)", "isotope": "27Al", "quadrupole_coupling_size_MHz": 5.2, "highest_NQR_line_MHz": 1.53}, "Si1": {"Vzz_1e21_V_per_m2": 2.25, "asymmetry": 0.51}, "Si2": {"Vzz_1e21_V_per_m2": -1.21, "asymmetry": 0.11}, "Si3": {"Vzz_1e21_V_per_m2": -2.42, "asymmetry": 0.55}, "O1": {"Vzz_1e21_V_per_m2": 9.79, "asymmetry": 0.05, "isotope": "17O", "quadrupole_coupling_size_MHz": 6.06, "highest_NQR_line_MHz": 1.82}, "O2": {"Vzz_1e21_V_per_m2": 7.3, "asymmetry": 0.03, "isotope": "17O", "quadrupole_coupling_size_MHz": 4.52, "highest_NQR_line_MHz": 1.36}, "O3": {"Vzz_1e21_V_per_m2": 7.06, "asymmetry": 0.09, "isotope": "17O", "quadrupole_coupling_size_MHz": 4.37, "highest_NQR_line_MHz": 1.31}, "O4": {"Vzz_1e21_V_per_m2": 5.77, "asymmetry": 0.66, "isotope": "17O", "quadrupole_coupling_size_MHz": 3.57, "highest_NQR_line_MHz": 1.0}, "O5": {"Vzz_1e21_V_per_m2": 5.6, "asymmetry": 0.82, "isotope": "17O", "quadrupole_coupling_size_MHz": 3.47, "highest_NQR_line_MHz": 0.944}, "O6": {"Vzz_1e21_V_per_m2": 5.68, "asymmetry": 0.85, "isotope": "17O", "quadrupole_coupling_size_MHz": 3.51, "highest_NQR_line_MHz": 0.952}}}, "structure": {"cell": {"a": 9.721, "b": 17.09, "c": 9.37}, "sites": [["Mg", "8h", 0, 0.1624, 0.25], ["Al", "8k", 0.25, 0.25, 0.25], ["Al", "8l", 0.1916, 0.0508, 0], ["Si", "4a", 0, 0, 0.25], ["Si", "8l", 0.0781, 0.3071, 0], ["Si", "8l", 0.2381, 0.6355, 0], ["O", "8l", 0.0797, 0.6648, 0], ["O", "8l", 0.1851, 0.3774, 0], ["O", "8l", 0.2499, 0.5435, 0], ["O", "16m", 0.0836, 0.0625, 0.1511], ["O", "16m", 0.1028, 0.2524, 0.1413], ["O", "16m", 0.189, 0.1737, 0.3584]], "relaxed_in": "r²SCAN", "starting_structure": "a calculated one from the Materials Project"}, "ground_state": {"method": "r²SCAN", "program": "dft", "energy_above_hull_meV_per_atom": 0, "magnetic_order": "none"}, "notes_on_the_results": {"notes": ["By Löwdin's projections, Al1's p orbital along the axis of Vzz holds 0.35 electrons, and the two across it 0.41 each on average; Al2's p orbital along the axis of Vzz holds 0.38 electrons, and the two across it 0.37 each on average. These counts move charge from anions to cations, so they compare only between sites with like neighbours, and to about 0.03 electron. In our tests an imbalance of under 0.2 electron followed the gradient poorly.", "Where the asymmetry is near 1, Vzz's sign and axis say little.", "The remaining notes are on the crystal's structure and ground state.", "Learned potentials relaxed some other structures of this formula and put them higher, and DFT didn't calculate them, so one may still be lower."]}, "run_times": {"this_property": ["r²SCAN single point with electric field gradients (58 atoms, 72 k-points): 13 s on 16 vCPUs (AMD EPYC).", "r²SCAN single point (58 atoms, 72 k-points): 26 s on 16 vCPUs (AMD EPYC).", "Together these used 10 vCPU-minutes."]}}